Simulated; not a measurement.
{"formula": "POCl2F", "space_group": "P2_1/c", "property": "band gap", "method": {"name": "HSE06, without phonons or spin–orbit coupling, but for the values that name the coupling", "program": "dft", "known_error": "In our tests on crystals of molecules or rare-gas atoms, HSE06's gap was 2 to 4.6 eV narrower than our G₀W₀'s and 3.8 narrower than one measured band gap, though 0.3 above one edge of absorption."}, "notes": ["HSE06's band edges were sought on its k-mesh, at points where the ground state's bands lie at or near their edges, and where its own levels pointed to a narrower gap. So a place that symmetry doesn't fix is usually taken from those bands, and is only rough.", "Coordinates of k are in the reciprocal axes of the conventional cell."], "values": {"band_gap_eV": 6.89, "gap_type": "indirect", "valence_top_at": "near k = (0, 0.4, 0)", "conduction_bottom_at": "Γ", "least_direct_gap_eV": 6.98, "least_direct_gap_at": "Γ", "band_gap_with_spin_orbit_eV": 6.89}, "structure": {"cell": {"a": 9.22, "b": 5.54, "c": 8.951, "beta": 115.46}, "sites": [["P", "4e", 0.2214, 0.1399, 0.0564], ["O", "4e", 0.2075, 0.0389, 0.1998], ["Cl", "4e", 0.1997, 0.5975, 0.3833], ["Cl", "4e", 0.4245, 0.1823, 0.608], ["F", "4e", 0.0931, 0.1688, 0.463]], "relaxed_in": "r²SCAN+rVV10", "starting_structure": "a calculated one from the Materials Project"}, "ground_state": {"method": "r²SCAN+rVV10", "program": "dft", "energy_above_hull_meV_per_atom": 11, "band_gap_eV": 5.79, "magnetic_order": "none"}, "notes_on_the_results": {"notes": ["Spin–orbit coupling doesn't change the gap in r²SCAN on this structure, and so is taken not to change HSE06's."]}, "run_times": {"this_property": ["HSE06 single point with band energies (20 atoms, 18 k-points, bands at 8 k-points): 22 s on 16 vCPUs (Intel Xeon).", "r²SCAN single point (20 atoms, 24 k-points): 9 s on 4 vCPUs (AMD EPYC).", "r²SCAN single point (20 atoms, 96 k-points): 9 s on 16 vCPUs (AMD EPYC).", "r²SCAN single point with band energies (20 atoms, 24 k-points, bands at 73 k-points): 12 s on 16 vCPUs (AMD EPYC).", "r²SCAN single point with band energies (20 atoms, 24 k-points, bands at 14 k-points): 16 s on 4 vCPUs (AMD EPYC).", "r²SCAN+SOC single point with band energies (20 atoms, 24 k-points, with a search for the band edges over many further k-points): 18 s on 16 vCPUs (AMD EPYC).", "Together these used 18 vCPU-minutes.", "Of these, the runs added for a study of the band edges with spin–orbit coupling (methods run: r²SCAN, r²SCAN+SOC) used 12 vCPU-minutes.", "A calculation may also rest on runs that weren't added for it."]}}